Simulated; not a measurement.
{"formula": "C14H12N2O2", "space_group": "Pc", "property": "relaxed structure and formation energy", "method": {"name": "r²SCAN+rVV10", "program": "dft", "known_error": "On molecular and organic crystals with hydrogen in our tests, none with a Hubbard U, it put 14 formation energies 0.1 eV per atom below their measured enthalpies, and made volumes 5% too small, on average. Its competing phases and elements may have used any of our builds. Put on one zero, their energies agreed within 0.13 meV per atom in nine of ten, but about one magnetic run in fifty ended in another state."}, "notes": ["DFT took every step of the relaxation. No distortion of lower symmetry was looked for, except any that an order of spins or orbitals brings, so the crystal may be unstable against one.", "The hull is built from a list of measured and predicted phases of these elements, in the same method. Most of those were relaxed by a learned potential and then loosely by DFT, which in a few left the potential's cell as it was.", "The formation energy leaves out zero-point energy, which matters with so much hydrogen.", "The cohesive energy is relative to free atoms, and not to free molecules.", "An organic compound can lie far above the hull and still keep, since its bonds change only over high barriers.", "The groups are judged by their atoms' distances, and leave out bonds to metals.", "A label such as C1 counts that element's sites, in the structure's order.", "The formation energy is relative to graphite, H₂ molecules, O₂ molecules and N₂ molecules.", "Our list of phases has no other structure of this formula, so none was compared.", "In a crystal of molecules, the gap in r²SCAN+rVV10 was typically 35 to 45% narrower than by G₀W₀ in our tests."], "values": {"formation_energy_eV_per_atom": -0.117, "energy_above_hull_meV_per_atom": 219, "cohesive_energy_eV_per_atom": 5.16, "band_gap_eV": 2.27, "gap_is_direct": false, "least_direct_gap_eV": 2.52, "density_g_per_cm3": 1.42, "volume_Å3_per_atom": 9.35, "magnetic_order": "none", "covalent_groups_of_non_metals_per_formula_unit": {"C14H12N2O2": 1}, "dimensions_of_bonding": 0, "is_polar": true, "nearest_neighbours_Å": {"H–O": 1.02, "C–H": 1.08, "C–O": 1.23, "C–N": 1.3, "C–C": 1.38}, "neighbours": {"C1, C10 and C13": "3 C at 1.39 to 1.50 Å", "C2, C4, C6, C7 and C11": "1 H at 1.08 to 1.09 Å and 2 C at 1.38 to 1.40 Å (C–C–C 119 to 123°)", "C3 and C8": "1 H at 1.09 Å, 1 N at 1.30 to 1.33 Å and 1 C at 1.39 to 1.43 Å (N–C–C 121 to 123°)", "C5": "2 N at 1.34 and 1.40 Å and 1 C at 1.40 Å", "C9": "1 H at 1.10 Å, 1 O at 1.23 Å and 1 C at 1.46 Å (O–C–C 123°)", "C12": "1 O at 1.33 Å and 2 C at 1.41 and 1.42 Å", "C14": "3 H (2 at 1.09 and 1 at 1.10 Å) and 1 C at 1.50 Å", "H1, H2, H3, H4, H5, H6, H7, H8, H9, H10 and H12": "1 C at 1.08 to 1.10 Å", "H11": "1 O at 1.02 Å, facing 1 N at 1.60 Å (O–H···N 151°)", "O1": "1 C at 1.23 Å", "O2": "1 H at 1.02 Å and 1 C at 1.33 Å", "N1 and N2": "2 C at 1.30 to 1.40 Å (118 to 119° apart)"}, "lowest_mixture_of_other_formulas": [{"formula": "NH3·H2O", "space_group": "Pbca", "share_of_atoms": 0.467, "formation_energy_eV_per_atom": -0.675}, {"formula": "C", "share_of_atoms": 0.45}, {"formula": "CH4", "space_group": "I-43m", "share_of_atoms": 0.083, "formation_energy_eV_per_atom": -0.258, "structure_is_from": "the Materials Project"}], "energy_above_that_mixture_meV_per_atom": 219}, "structure": {"cell": {"a": 7.354, "b": 3.858, "c": 20.517, "beta": 105.45}, "sites": [["C", "2a", 0, 0.0834, 0], ["C", "2a", 0.0406, 0.0217, 0.4403], ["C", "2a", 0.1373, 0.2799, 0.0486], ["C", "2a", 0.2099, 0.357, 0.7138], ["C", "2a", 0.2424, 0.4299, 0.6512], ["C", "2a", 0.3498, 0.1902, 0.7624], ["C", "2a", 0.5151, 0.0964, 0.7462], ["C", "2a", 0.5314, 0.1687, 0.6816], ["C", "2a", 0.5203, 0.3293, 0.4753], ["C", "2a", 0.6971, 0.2108, 0.4634], ["C", "2a", 0.7446, 0.3093, 0.4043], ["C", "2a", 0.8246, 0.009, 0.512], ["C", "2a", 0.9142, 0.2169, 0.3915], ["C", "2a", 0.9658, 0.3303, 0.3288], ["H", "2a", 0.1043, 0.4548, 0.3422], ["H", "2a", 0.0782, 0.438, 0.7232], ["H", "2a", 0.1751, -0.0562, 0.4326], ["H", "2a", 0.2714, 0.3356, 0.0376], ["H", "2a", 0.332, 0.1354, 0.8122], ["H", "2a", 0.4917, 0.2433, 0.5229], ["H", "2a", 0.6274, 0.0361, 0.2824], ["H", "2a", 0.6556, 0.0896, 0.6661], ["H", "2a", 0.6436, 0.5298, 0.8688], ["H", "2a", 0.975, 0.1098, 0.2962], ["H", "2a", 0.8966, 0.2294, 0.095], ["H", "2a", 0.8619, 0.4885, 0.7993], ["O", "2a", 0.4088, 0.4805, 0.9363], ["O", "2a", 0.7826, 0.0906, 0.0682], ["N", "2a", 0.1034, 0.3848, 0.1042], ["N", "2a", 0.3991, 0.3328, 0.6349]], "relaxed_in": "r²SCAN+rVV10", "before_relaxation": {"source": "a measured one from the Crystallography Open Database", "space_group": "Pc", "cell": {"a": 7.405, "b": 4.296, "c": 20.154, "beta": 108.85}, "sites": [["C", "2a", 0, 0.0397, 0], ["C", "2a", 0.0364, 0.0688, 0.4406], ["C", "2a", 0.1302, 0.2515, 0.0465], ["C", "2a", 0.2046, 0.3529, 0.7082], ["C", "2a", 0.2362, 0.4396, 0.6479], ["C", "2a", 0.3355, 0.1655, 0.7548], ["C", "2a", 0.4932, 0.0696, 0.7389], ["C", "2a", 0.5112, 0.164, 0.6764], ["C", "2a", 0.5356, 0.383, 0.4773], ["C", "2a", 0.7086, 0.2641, 0.4652], ["C", "2a", 0.7526, 0.366, 0.4061], ["C", "2a", 0.8314, 0.0599, 0.512], ["C", "2a", 0.916, 0.2696, 0.3928], ["C", "2a", 0.9619, 0.3835, 0.3294], ["H", "2a", 0.0799, 0.2929, 0.3289], ["H", "2a", 0.096, 0.4196, 0.7176], ["H", "2a", 0.1473, 0.0032, 0.4326], ["H", "2a", 0.2391, 0.3128, 0.0365], ["H", "2a", 0.3176, 0.1045, 0.7965], ["H", "2a", 0.511, 0.3166, 0.5174], ["H", "2a", 0.5852, 0.0558, 0.2696], ["H", "2a", 0.6168, 0.0952, 0.6652], ["H", "2a", 0.6696, 0.4977, 0.875], ["H", "2a", 0.8614, 0.3241, 0.2877], ["H", "2a", 0.873, 0.1563, 0.0919], ["H", "2a", 0.9736, 0.3938, 0.8312], ["O", "2a", 0.4233, 0.4397, 0.9389], ["O", "2a", 0.7892, 0.038, 0.0689], ["N", "2a", 0.101, 0.359, 0.1015], ["N", "2a", 0.3864, 0.3489, 0.6306]]}}, "measured": ["The calculation began from the structure of COD 2212758 (Acta Crystallographica E, 2007, doi:10.1107/S1600536807012913)."], "notes_on_the_results": {"notes": ["Its volume ends 8% smaller and its cell's b ends 10% shorter than in the measured structure from which it began. The calculation leaves out thermal and zero-point expansion.", "The strongest bonds, judged by their lengths, form separate C₁₄H₁₂O₂N₂ groups, and the shortest contact between those is H–O at 2.36 Å. Between atoms other than H it is C–O at 3.22 Å.", "No moments survive from a start with parallel spins.", "The band gap is indirect, from the zone-boundary point k = (0.5, 0.5, 0) to Γ. The least direct gap lies at the zone-boundary point k = (0, 0.5, 0). Here k is in the reciprocal axes of the conventional cell."]}, "run_times": {"relaxation_and_ground_state": ["The learned potential PET-MAD, first guess at the structure, which DFT may not use (60 atoms): 46 s on 4 vCPUs (AMD EPYC).", "r²SCAN+rVV10 single point, 2 runs (60 atoms, spin-polarised): 13 s (16 k-points) and 15 s (18 k-points) on 16 vCPUs (Intel Xeon).", "r²SCAN+rVV10 relaxation, 7 runs (60 atoms): from 8 s (15 k-points, 2 steps) to 67 s (16 k-points, 21 steps) on 16 vCPUs, summing to 3.6 min.", "r²SCAN+rVV10 single point with band energies, 2 runs (60 atoms, 18 k-points): 29 s (bands at 54 k-points) and 29 s (bands at 36 k-points) on 16 vCPUs (Intel Xeon).", "Together these used 83 vCPU-minutes."]}}